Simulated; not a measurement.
{"formula": "NaAg3Br4", "space_group": "I-42m", "property": "relaxed structure and formation energy", "method": {"name": "r²SCAN+rVV10", "program": "dft"}, "notes": ["A learned potential took the relaxation's first steps, and DFT finished it. No distortion of lower symmetry was looked for, except any that an order of spins or orbitals brings, so the crystal may be unstable against one.", "The hull is built from a list of measured and predicted phases of these elements, in the same method. Most of those were relaxed by a learned potential and then loosely by DFT, which in a few left the potential's cell as it was.", "In our tests the cohesive energies of 22 transition metals missed by 0.4 eV per atom on average, and a compound carries its elements' errors in proportion.", "A label such as Ag1 counts that element's sites, in the structure's order.", "The formation energy is relative to bcc Na, fcc Ag and solid Br₂.", "Our list of phases has no other structure of this formula, so none was compared.", "r²SCAN+rVV10 puts Cu's and Ag's filled d levels too high, so such a compound's gap is typically 1 to 2 eV too narrow, and can close."], "structure": {"cell": {"a": 6.29, "c": 12.408}, "sites": [["Na", "2a", 0, 0, 0], ["Ag", "2b", 0, 0, 0.5], ["Ag", "4d", 0, 0.5, 0.25], ["Br", "8i", 0.2427, 0.2427, 0.3714]], "relaxed_in": "r²SCAN+rVV10", "before_relaxation": {"source": "a calculated one from the Alexandria database", "space_group": "I-42m", "cell": {"a": 6.41, "c": 12.629}, "sites": [["Na", "2a", 0, 0, 0], ["Ag", "2b", 0, 0, 0.5], ["Ag", "4d", 0, 0.5, 0.25], ["Br", "8i", 0.2413, 0.2413, 0.3708]]}}, "values": {"formation_energy_eV_per_atom": -0.683, "energy_above_hull_meV_per_atom": 94, "cohesive_energy_eV_per_atom": 2.75, "band_gap_eV": 2.01, "gap_is_direct": true, "least_direct_gap_eV": 2.01, "density_g_per_cm3": 4.51, "volume_Å3_per_atom": 30.68, "magnetic_order": "none", "dimensions_of_bonding": 3, "is_polar": false, "nearest_neighbours_Å": {"Ag–Br": 2.68, "Na–Br": 2.79}, "neighbours": {"Na": "4 Br at 2.79 Å [NaBr₄ tetrahedron]", "Ag1": "4 Br at 2.68 Å [AgBr₄ tetrahedron]", "Ag2": "4 Br at 2.69 Å [AgBr₄ tetrahedron]", "Br": "3 Ag (1 at 2.68 and 2 at 2.69 Å) and 1 Na at 2.79 Å"}, "lowest_mixture_of_other_formulas": [{"formula": "AgBr", "space_group": "Fm-3m", "share_of_atoms": 0.75, "formation_energy_eV_per_atom": -0.436, "structure_is_from": "the Materials Project"}, {"formula": "NaBr", "space_group": "Fm-3m", "share_of_atoms": 0.25, "formation_energy_eV_per_atom": -1.8, "structure_is_from": "the Materials Project"}], "energy_above_that_mixture_meV_per_atom": 94}, "notes_on_the_results": {"notes": ["Through its 4 Br, Na shares corners with 12 Ag. Through its 4 Br, each Ag shares corners with 4 Na and 8 Ag (Ag–Br–Ag 111 to 112°).", "The relaxed crystal is itself among the listed phases, one from Alexandria.", "No moments survive from a start with parallel spins.", "The band gap is direct, at Γ."], "on_the_method": {"known_error": "On compounds with a large volume per atom in our tests, it missed measured formation enthalpies by 0.06 eV per atom and volumes by 1.7% on average. Its competing phases and elements may have used any of our builds. Put on one zero, their energies agreed within 0.13 meV per atom in nine of ten, but about one magnetic run in fifty ended in another state."}}, "run_times": {"relaxation_and_ground_state": ["The learned potential PET-MAD, first guess at the structure, which DFT may not use (8 atoms): 9 s on 4 vCPUs (AMD EPYC).", "r²SCAN+rVV10 single point, 2 runs (8 atoms): 12 s (147 k-points) and 13 s (36 k-points, spin-polarised) on 4 vCPUs (Intel Xeon).", "r²SCAN+rVV10 relaxation (8 atoms, 36 k-points, 5 steps): 13 s on 4 vCPUs (Intel Xeon).", "r²SCAN+rVV10 single point with band energies, 2 runs (8 atoms, 36 k-points): 8 s (bands at 3 k-points) and 25 s (bands at 39 k-points) on 4 vCPUs (Intel Xeon).", "Together these used 5.3 vCPU-minutes."]}}